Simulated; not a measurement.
{"step": "HCO* → CH* + O*", "face": "Mo(321)", "about": "Part of a network of reactions for the thermal atomic layer deposition of Mo on itself. The slab was cut from the crystal at rev-vdW-DF2's lattice (a = 3.149 Å), and is 8.2 Å thick, with its lowest 45% of atoms held. It has narrow (110) terraces, between close-packed steps. In rev-vdW-DF2's tests of this slab with Cl, CO and an adatom, a finer k-mesh than the energies' moved an energy of adsorption by up to 0.02 eV (0.9%), a wider cell (where the site was the same) by 0.010 eV (0.5%), and more held layers by 0.007 eV (0.4%), where the percentages are of those energies' mean size.", "method": "Plane-wave PAW DFT in our DFT code. rev-vdW-DF2 made the structures and vibrations, from starts that learned potentials proposed, and r²SCAN+rVV10, optB88-vdW and RPBE are single points on those structures. optB88-vdW is close kin to rev-vdW-DF2, so their agreement shows little, and RPBE has no dispersion, so it binds large fragments too weakly. A star marks what is adsorbed. Each fragment is alone in its cell on a clean face, where a film that grows is crowded and rough. Energies are electronic, with no zero-point energy unless they say so. The slab is Mo66, with its lowest 30 atoms held, in a cell of 1.11 nm² by 22.5 Å, with a dipole correction. Its k-mesh is 2×2 shifted for structures and 3×3 for energies, which are extrapolated from a Gaussian smearing of 0.2 eV. Each energy had a search for lower electronic states. rev-vdW-DF2's also tested for a magnet, and the other methods have spin only where it found one. Wavenumbers are with the slab held still, so by the reduced mass the stretch of a bond to one of its atoms is too low, by up to about half where that atom is much the lighter. Reactants and products are each at their lowest found, and apart, from runs that aren't among those timed here. Atoms count as bonded within 1.22 times the sum of their covalent radii plus 0.1 Å, and hollows of different stacking aren't told apart.", "search": "The learned potential PET-MAD began 18 scans and 40 guesses with the bonds half made, and refined the lowest, which it also tried at 24 other places. Another learned potential climbed from 32 copies of the lowest tops. DFT tried 4 of the lowest paths, and a lower one may exist. Moves between sites and conformers are taken to be faster than the step. One calculator jumped between all these structures, which is the likely cause of any warning on its trajectory's energy.", "known_errors": ["Against 15 barriers of small molecules on Ru, Rh, Ir and NiAl, derived from measurements (three are those of functionals that match molecular beams, one of them RPBE), the mean absolute error was 0.41 eV (46% of the mean size) in rev-vdW-DF2, 0.50 (55%) in r²SCAN+rVV10, 0.35 (39%) in optB88-vdW and 0.16 (18%) in RPBE. On average rev-vdW-DF2 put the 7 from the gas 0.56 eV (77%) too low, the 5 splittings on the surface 0.29 eV (31%) too low and the 3 recombinations 0.28 eV (22%) too high. In rev-vdW-DF2, 29 differences between them of over 0.2 eV (0.87 on average) were 58% off, and 86% had the right sign. So rev-vdW-DF2 missed our pass mark (0.2 eV and 25%, with differences under 50% off and 85% right in sign). RPBE met it. Trends between faces are barely tested. No measured case had a halogen, a precursor or a large ligand, or was on Mo or a silicide.", "A random 162 steps were searched again on PET-MAD alone, about three times as hard and from another seed. In rev-vdW-DF2 its top was over 0.1 eV lower (about 14% of a typical barrier) in 24, and that much higher in 11. Only 10 of the lower ones were converged saddles that lead to the products, and those were at most 0.5 eV lower.", "As a test of the program alone, VASP made r²SCAN+rVV10 single points on the same structures for 1099 steps of smaller fragments without spin. Its barriers differed from our DFT code's by a mean 0.004 eV (0.6% of their mean size), and by at most 0.03."], "outcome": "The top is a saddle that was converged on DFT's forces, with a negative curvature along its mode. DFT relaxations from its two sides gave the structures before and after it. Those could stop at 0.05 eV/Å, so either may be a shelf and no true minimum.", "top_above_the_reactants_eV": {"rev-vdW-DF2": 0.23, "r²SCAN+rVV10": 0.26, "optB88-vdW": 0.21, "RPBE": 0.23, "range": "0.05 eV, 22% of their mean size (0.05 eV without RPBE)"}, "reaction_energy_eV": {"rev-vdW-DF2": -1.6, "r²SCAN+rVV10": -1.7, "optB88-vdW": -1.57, "RPBE": -1.45, "range": "0.25 eV, 16% of their mean size (0.13 eV without RPBE)", "signs": "agree"}, "rates": {"about": "By transition-state theory, at kT/h over the highest in free energy of the top and the two sides, with no tunnelling, diffusion or count of equivalent paths. Where two fragments meet, a constant is per site, and is to be multiplied by both coverages. The adsorbate's atoms vibrate harmonically on a rigid slab, with imaginary modes and those under 50 cm⁻¹ raised to that, which understates the entropy of what is loosely bound.", "°C": [200, 300, 400], "forward": {"rev-vdW-DF2_zero_point_change_to_the_top_eV": -0.04, "rev-vdW-DF2_prefactor_over_the_top_at_300_°C_per_s": "7.7e+12", "log10_rate_constant_per_s": {"rev-vdW-DF2": [10.9, 11.3, 11.5], "r²SCAN+rVV10": [10.6, 11.0, 11.3], "optB88-vdW": [11.0, 11.4, 11.7], "RPBE": [10.8, 11.2, 11.5], "range": [0.4, 0.4, 0.4], "range_without_RPBE": [0.4, 0.4, 0.4]}}, "backward": {"rev-vdW-DF2_zero_point_change_to_the_top_eV": 0.02, "rev-vdW-DF2_prefactor_over_the_top_at_300_°C_per_s": "7.2e+12", "log10_rate_constant_per_s": {"rev-vdW-DF2": [-6.8, -3.3, -0.9], "r²SCAN+rVV10": [-8.2, -4.5, -1.9], "optB88-vdW": [-6.3, -3.0, -0.6], "RPBE": [-5.3, -2.1, 0.1], "range": [2.9, 2.4, 2.0], "range_without_RPBE": [1.9, 1.5, 1.3]}}}, "in_rev-vdW-DF2": {"apart": {"HCO*": "C to 3 Mo; O to 2 Mo", "CH*": "C to 4 Mo", "O*": "O to 3 Mo"}, "along_the_path": {"before": {"eV_against_the_top_on_the_structures_mesh": -0.22, "parting_C1–O3_Å": 1.44, "bonded": "C to 3 Mo; O to 2 Mo"}, "top": {"eV_against_the_top_on_the_structures_mesh": 0.0, "parting_C1–O3_Å": 1.8, "bonded": "C to 3 Mo; O to 2 Mo"}, "after": {"eV_against_the_top_on_the_structures_mesh": -1.18, "parting_C1–O3_Å": 2.86, "bonded": "C to 3 Mo; O to 2 Mo"}}, "at_the_top": {"bonds_to_the_slab_Å": {"C1–Mo(s)": [2.1, 2.22, 2.36], "O3–Mo(s)": [1.98, 2.05]}, "own_bonds_Å": {"C1–H2": 1.1}, "bader_charge_e": -1.43, "bader_charges_e": {"C1": -0.58, "H2": 0.08, "O3": -0.94}, "work_function_eV": {"clean": 4.45, "with_it": 4.55}, "d_band_centre_of_the_bonded_atoms_when_clean_eV": -0.18, "largest_move_of_a_slab_atom_Å": 0.16, "wavenumbers_cm-1": "471i 148 350 405 497 522 620 973 3019", "structure_Å": "C1 0.00 0.00 0.92; H2 -0.22 -0.36 1.93; O3 0.73 1.56 1.45; Mo(s) -1.23 0.44 -0.72; Mo(s) 0.91 -1.32 -0.62; Mo(s) 2.00 0.91 0.08; Mo(s) -0.16 2.81 0.10"}}, "run_times": ["a search for a fragment's poses with the learned potential PET-MAD (69 atoms): 143 s on 16 vCPUs (Intel Xeon).", "a search for a step's saddles with the learned potential PET-MAD (69 atoms): 416 s on 16 vCPUs (Intel Xeon).", "rev-vdW-DF2 search for a saddle and its ends in our DFT code, with the learned potential PET-MAD choosing the steps, 2 runs (69 atoms): 362 to 612 s each on 16 vCPUs (AMD EPYC).", "rev-vdW-DF2 relaxation of a slab in our DFT code (66 atoms): 29 s on 16 vCPUs (AMD EPYC).", "rev-vdW-DF2 single point on a slab in our DFT code, with a search for lower electronic states, 3 runs (66 to 69 atoms): 15 to 346 s each on 16 vCPUs (AMD EPYC).", "r²SCAN+rVV10 single point on a slab in our DFT code, with a search for lower electronic states, 2 runs (66 to 69 atoms): 109 to 128 s each on 16 vCPUs (AMD EPYC).", "optB88-vdW single point on a slab in our DFT code, with a search for lower electronic states, 2 runs (66 to 69 atoms): 31 to 40 s each on 16 vCPUs (AMD EPYC).", "RPBE single point on a slab in our DFT code, with a search for lower electronic states, 2 runs (66 to 69 atoms): 29 to 108 s each on 16 vCPUs (AMD EPYC, Intel Xeon).", "searches for saddles and their ends with a learned potential, and not DFT (69 atoms): 14 s on one shared H100.", "rev-vdW-DF2 force constants of an adsorbate by finite differences in our DFT code (69 atoms): 322 s on 16 vCPUs (Intel Xeon)."]}